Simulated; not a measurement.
{"conductor": "Ti (hcp)", "boundary": "(11-24)[1-100] symmetric tilt boundary", "disorientation_deg": 77, "series": ["The resistance of grain boundaries in Ti (hcp): symmetric tilt about [1-100]", "The resistance of grain boundaries in Ti (hcp): twins by 180° about the boundary's normal", "The resistance of the (11-24)[1-100] symmetric tilt boundary in hcp conductors"], "method": "Landauer transmission at zero bias between two semi-infinite perfect crystals, from plane-wave PAW DFT in our DFT code, in r²SCAN, PBEsol and LAK (the meta-GGA of Lebeda, Aschebrock and Kümmel), all on one structure. The junction's potential comes from a slab of 124 atoms, with about 15 Å or more of each crystal, k-points that span 38 Å or more, a Gaussian smearing of 0.1 eV and no search for lower electronic states. Each crystal's potential comes from a bulk run of its own. The plane waves fade out smoothly around 360 eV in r²SCAN, 330 eV in PBEsol and 570 eV in LAK. The conductance per area, G, is averaged over the electrons' energies at 300 K, with the atoms at rest, and is summed over 466 inequivalent k-points in r²SCAN, which the program refined. With G₁ and G₂ the perfect crystals' ballistic conductances, the specific resistance is 1/G − (1/G₁ + 1/G₂)/2, a formula that takes the arriving electrons' directions to be randomised. 1 fΩ m² is 10⁻¹⁵ Ω m². In r²SCAN, PBEsol and LAK we left out the program's second self-consistent run, at 300 K and on refined k-points.", "structure_found_by": "The clean boundary is flat, ordered and at 0 K. 8,556 trials on interatomic potentials, ranked by the learned potential PET-MAD, proposed its forms. r²SCAN relaxed the best in a periodic bicrystal, whose boundaries are about 15 Å apart, and this is the lowest that ended soundly, or the simplest that ties with it. It was then set between two perfect crystals at r²SCAN's lattice, which were held at the offset of that bicrystal's grains, and r²SCAN relaxed the 27 Å between them again, in a slab with about 7 Å or more of each.", "tests": "On 15 ordered grain boundaries in 11 conductors, 25 Å of each crystal in the slab changed the resistance by at most 0.5%. Relaxing a region about 10 Å thicker around each of those boundaries changed its resistance by at most 2%. As a second code, SIESTA with TBtrans repeated 200 of our smaller ordered boundaries in PBEsol, on the same structures and by the same formula. Of those, 95 had a guest, and 183 were drawn at random. It gave no result on 2 more. Our DFT code's whole resistance differed from SIESTA's by a median 1.3%, and by at most 20%.", "lab_check": "This method missed its lab check. As a share of what measured polycrystals show for each boundary crossed, which is itself uncertain by up to twofold, the median resistance of clean coincidence boundaries was about 90% in Al, 20% in Cu and 20% in Ni. Against less certain measurements it was about 50% in Au and 80% in Mo. Aluminium's coherent twin resisted 9 times as much as in its one measurement, in each of two programs. Earlier studies by this method missed too, as real boundaries in bulk metals resisted more than the calculated ones.", "results": {"r²SCAN": {"specific_resistance_fOhm_m2": 7.55, "conductance_per_fOhm_m2": 0.1103, "perfect_crystal's_ballistic_conductance_per_fOhm_m2": 0.657, "percent_of_channels_reflected": 83.2, "program's_estimate_of_the_k_sum's_error_in_the_conductance_percent": 0.8}, "PBEsol": {"specific_resistance_fOhm_m2": 6.88, "conductance_per_fOhm_m2": 0.1197, "perfect_crystal's_ballistic_conductance_per_fOhm_m2": 0.679, "percent_of_channels_reflected": 82.4, "program's_estimate_of_the_k_sum's_error_in_the_conductance_percent": 0.8}, "LAK": {"specific_resistance_fOhm_m2": 7.79, "conductance_per_fOhm_m2": 0.1068, "perfect_crystal's_ballistic_conductance_per_fOhm_m2": 0.636, "percent_of_channels_reflected": 83.2, "program's_estimate_of_the_k_sum's_error_in_the_conductance_percent": 0.9}}, "range_across_methods_as_percent_of_their_mean": 12.2, "resistivity_that_one_such_boundary_across_a_line_every_10_nm_would_add_uOhm_cm": {"r²SCAN": 75.5, "PBEsol": 68.8, "LAK": 77.9}, "copper_calculated_likewise": {"boundary": "Σ5 (210)[001] symmetric tilt boundary", "specific_resistance_fOhm_m2": {"r²SCAN": 0.142, "PBEsol": 0.14, "LAK": 0.146}, "this_boundary's_over_that": {"r²SCAN": 53, "PBEsol": 49, "LAK": 53}}, "the_boundary": {"about": "In r²SCAN, for the clean boundary in the periodic bicrystal. A bond joins atoms within 3.52 Å. An atom is disturbed if its neighbours lie, as a root mean square, over a tenth of the shortest bond from their places in either grain. The grains are distorted even in their middles, so the bicrystal's two boundaries interact. ", "lattice_constants_A": [2.936, 2.936, 4.638], "energy_J_m2": 0.407, "excess_volume_A3_per_A2": 0.16, "repeat's_area_A2": 38.0, "the_boundary's_plane_is": "a mirror", "disturbed_atoms_per_nm2": 52.6, "net_bonds_missing_per_nm2": 10.5, "shortest_distances_A": {"bicrystal": {"Ti–Ti": 2.74}, "bulk": {"Ti–Ti": 2.87}}}, "its_electrons": {"method": "r²SCAN", "percent_reflected_at_0.15_eV_below_the_Fermi_level_at_it_and_0.15_eV_above": [71, 85, 77]}, "structure": {"repeat_in_the_plane_A": [[5.0848, 0.0, 0.0], [0.0, 7.4825, 0.0]], "lower_crystal": {"fills_the_heights_below_A": 0.788, "vectors_A": [[5.0848, 0.0, 0.0], [0.0, 7.4825, 0.0], [-2.5424, 1.1518, 0.9099]], "atoms_A": [["Ti", 2.966, 7.641, 5.793], ["Ti", 4.661, 6.204, 7.612]]}, "atoms_between_A": [["Ti", 2.08, 5.626, 1.205], ["Ti", 0.463, 1.885, 1.205], ["Ti", 4.701, 6.765, 2.092], ["Ti", 2.926, 3.024, 2.092], ["Ti", 2.129, 0.464, 3.18], ["Ti", 0.413, 4.205, 3.18], ["Ti", 4.617, 1.604, 3.848], ["Ti", 3.01, 5.346, 3.848], ["Ti", 2.283, 2.799, 4.817], ["Ti", 0.259, 6.54, 4.817], ["Ti", 4.639, 4.044, 6.043], ["Ti", 2.989, 0.303, 6.043], ["Ti", 2.072, 5.148, 6.464], ["Ti", 0.47, 1.407, 6.464], ["Ti", 4.962, 6.42, 7.595], ["Ti", 2.665, 2.679, 7.595], ["Ti", 2.076, 7.712, 8.893], ["Ti", 0.467, 3.971, 8.893], ["Ti", 4.619, 1.322, 9.11], ["Ti", 3.008, 5.063, 9.11], ["Ti", 2.494, 2.626, 10.373], ["Ti", 0.049, 6.367, 10.373], ["Ti", 3.006, 7.677, 11.71], ["Ti", 4.622, 3.936, 11.71], ["Ti", 2.082, 5.028, 11.804], ["Ti", 0.461, 1.287, 11.804], ["Ti", 2.557, 2.605, 13.135], ["Ti", 5.07, 6.346, 13.135], ["Ti", 2.081, 7.666, 14.512], ["Ti", 0.462, 3.925, 14.512], ["Ti", 4.627, 1.276, 14.516], ["Ti", 3.001, 5.018, 14.516], ["Ti", 5.073, 6.344, 15.893], ["Ti", 2.555, 2.602, 15.893], ["Ti", 0.461, 1.283, 17.228], ["Ti", 2.082, 5.024, 17.228], ["Ti", 3.006, 7.673, 17.314], ["Ti", 4.622, 3.932, 17.314], ["Ti", 0.045, 6.36, 18.654], ["Ti", 2.497, 2.619, 18.654], ["Ti", 4.62, 1.312, 19.923], ["Ti", 3.008, 5.053, 19.923], ["Ti", 2.076, 7.702, 20.13], ["Ti", 0.467, 3.961, 20.13], ["Ti", 4.968, 6.407, 21.432], ["Ti", 2.659, 2.666, 21.432], ["Ti", 0.47, 1.389, 22.571], ["Ti", 2.073, 5.13, 22.571], ["Ti", 2.99, 0.286, 22.979], ["Ti", 4.637, 4.027, 22.979], ["Ti", 0.251, 6.518, 24.212], ["Ti", 2.291, 2.777, 24.212], ["Ti", 3.009, 5.319, 25.187], ["Ti", 4.618, 1.577, 25.187], ["Ti", 0.413, 4.178, 25.845], ["Ti", 2.129, 0.437, 25.845], ["Ti", 2.924, 2.994, 26.938], ["Ti", 4.703, 6.736, 26.938], ["Ti", 0.463, 1.854, 27.827], ["Ti", 2.08, 5.595, 27.827]], "upper_crystal": {"fills_the_heights_above_A": 28.242, "vectors_A": [[-5.0848, 0.0, 0.0], [0.0, -7.4825, 0.0], [2.5424, -1.1518, 0.9099]], "atoms_A": [["Ti", 2.119, -0.159, 20.508], ["Ti", 0.424, 1.279, 22.328]]}}, "notes_on_the_results": {"doubts": ["An atom moved by 0.5 Å in the last relaxation, so this form differs from the bicrystal's."]}, "run_times": ["r²SCAN relaxation between two leads, in our DFT code (92 atoms): 25 s on one H100.", "r²SCAN transmission in our DFT code (124 atoms): 113 s on one H100.", "PBEsol transmission in our DFT code (124 atoms): 147 s on one H100.", "LAK transmission in our DFT code (124 atoms): 163 s on one H100."]}